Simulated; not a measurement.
{"formula": "CaCu2O4", "space_group": "I4_1/a", "property": "lattice thermal conductivity", "of": {"temperature_K": 600}, "method": {"name": "the phonons' Boltzmann equation with three-phonon, four-phonon and isotope scattering, and wave-like tunnelling between branches, on forces from r²SCAN", "program": "The DFT code, phono3py 4.13 and FourPhonon 1.3, with our own scripts for the force constants", "known_error": "In our test of r²SCAN near 300 K on 44 crystals that are bonded in three dimensions, it lay typically 13% above single crystals' measured values and 50% above polycrystals', and one in ten was off by a factor of 2."}, "notes": ["The crystal is taken as perfectly ordered, and any mixing of its elements on one kind of site, as in a solid solution, would usually lower the conductivity, and greatly if their masses differ widely.", "The conductivity is a mean over directions, for the perfect lattice as it is at 0 K, whether or not that survives to this temperature.", "The force constants were fitted to the forces in 100 randomly displaced supercells, with Born charges found by perturbation theory with r²SCAN.", "The strongest bonds set the cubic forces' share, which says little of a loosely held atom.", "The carriers' medians are weighted by the heat that each mode carries, and that of the free path needn't be the product of the other two. These medians follow whichever modes still carry the heat, so more scattering can raise them.", "Branches are counted from the lowest at each wavevector.", "The phonons' mesh has 490 wavevectors, and a listed mode's share of the heat is that of all its equivalent wavevectors together. The modes nearest Γ also stand for the longer waves that the mesh misses, so their shares, and those of the lowest frequencies, depend on the mesh.", "Tunnelling between branches is in the conductivity, and is left out of the shares of the heat and of the medians.", "The grains' walls are taken to scatter every phonon. The values by axis within one grain have the bulk crystal's tunnelling.", "Wavevectors q are in the reciprocal axes of the conventional cell.", "The remaining notes are on the crystal's structure and ground state.", "In our tests on oxides and fluorides of Cu or Ag that is beyond divalent, the gap in r²SCAN was typically 45 to 65% narrower than HSE06's, which may itself be too wide."], "caution": "The crystal's structure or ground state is in some doubt; see the notes after the results.", "structure": {"origin_choice": 2, "cell": {"a": 5.706, "c": 9.391}, "sites": [["Ca", "4a", 0, 0.25, 0.125], ["Cu", "8d", 0, 0, 0.5], ["O", "16f", 0.1423, 0.0246, 0.3257]], "relaxed_in": "r²SCAN", "starting_structure": "a calculated one from the Materials Project"}, "values": {"conductivity_W_per_m_K": 7.8, "conductivity_by_axis_W_per_m_K": {"a": 7.0, "b": 7.0, "c": 9.4}, "isotopically_pure_conductivity_W_per_m_K": 7.8, "conductivity_in_100_nm_grains_W_per_m_K": 5.7, "conductivity_by_axis_within_one_100_nm_grain_W_per_m_K": {"a": 5.1, "b": 5.1, "c": 6.9}, "frequency_below_which_heat_is_carried_in_100_nm_grains_cm-1": {"50%": 95, "90%": 211}, "percent_of_heat_by_the_lowest_three_branches_in_100_nm_grains": 73, "lattice_thermal_diffusivity_mm2_per_s": 2.2, "isochoric_heat_capacity_MJ_per_m3_K": 3.5, "heat_carriers": {"median_free_path_nm": 25, "median_speed_km_per_s": 3.6, "median_lifetime_ps": 6.4, "percent_of_heat_capacity_that_carries_half_the_heat": 1.1}, "frequency_below_which_heat_is_carried_cm-1": {"50%": 80, "90%": 180}, "percent_of_heat_by_frequency_cm-1": {"0 to 25": 3, "25 to 50": 21, "50 to 75": 20, "75 to 100": 20, "100 to 125": 14, "125 to 150": 7, "150 to 175": 4, "175 to 200": 3, "200 to 225": 2, "225 to 250": 1, "over 250": 5}, "percent_of_heat_by_branch": {"1": 35, "2": 24, "3": 22, "4": 4, "5": 3, "6": 2, "7 to 42": 11}, "modes_that_carry_the_most_heat": [{"branch": 2, "at": "q = (1/7, 0, 0)", "equivalent_wavevectors": 4, "frequency_cm-1": 30, "speed_km_per_s": 3.6, "lifetime_ps": 55, "percent_of_heat": 4.2}, {"branch": 3, "at": "q = (1/7, 0, 1/5)", "equivalent_wavevectors": 8, "frequency_cm-1": 75, "speed_km_per_s": 7.1, "lifetime_ps": 8.8, "percent_of_heat": 4.2}, {"branch": 3, "at": "q = (1/7, 0, 0)", "equivalent_wavevectors": 4, "frequency_cm-1": 51, "speed_km_per_s": 6.0, "lifetime_ps": 15, "percent_of_heat": 3.2}, {"branch": 1, "at": "q = (1/7, 0, 1/5)", "equivalent_wavevectors": 8, "frequency_cm-1": 34, "speed_km_per_s": 3.6, "lifetime_ps": 23, "percent_of_heat": 2.8}, {"branch": 1, "at": "q = (1/7, 1/7, 1/5)", "equivalent_wavevectors": 8, "frequency_cm-1": 45, "speed_km_per_s": 3.8, "lifetime_ps": 21, "percent_of_heat": 2.6}, {"branch": 1, "at": "q = (1/7, 0, 0)", "equivalent_wavevectors": 4, "frequency_cm-1": 23, "speed_km_per_s": 3.9, "lifetime_ps": 28, "percent_of_heat": 2.6}, {"branch": 3, "at": "q = (1/7, 1/7, 1/5)", "equivalent_wavevectors": 8, "frequency_cm-1": 88, "speed_km_per_s": 6.5, "lifetime_ps": 6.4, "percent_of_heat": 2.3}, {"branch": 2, "at": "q = (0, 0, 1/5)", "equivalent_wavevectors": 2, "frequency_cm-1": 26, "speed_km_per_s": 3.6, "lifetime_ps": 66, "percent_of_heat": 2.0}], "heat_capacity_weighted_anharmonic_linewidth_percent_of_frequency": 2.2, "cubic_forces_at_classical_thermal_displacements_percent_of_harmonic": 22, "four_phonon_percent_of_heat_carrying_phonons_scattering": 7, "tunnelling_percent_of_conductivity": 6}, "ground_state": {"method": "r²SCAN", "program": "dft", "energy_above_hull_meV_per_atom": 0, "magnetic_order": "none"}, "notes_on_the_results": {"notes": ["The conductivity would be 8% higher without four-phonon scattering, and unchanged in the relaxation-time approximation.", "Our own correction for the longest sound waves, which phono3py's mesh samples poorly, gives 13% of the conductivity.", "Tunnelling isn't calculated again for the mean values without four-phonon scattering, with one isotope of each element and in grains, but is held at 0.51 W/(m K).", "By the fitted force constants, the lowest optical mode at Γ is 172 cm⁻¹, moving the atoms mostly perpendicular to c, with 67% of its kinetic energy on Cu, 20% on O and 12% on Ca; and the lowest mode of the waves that double the cell, at q = (1/2, 0, 1/2), is 100 cm⁻¹, moving the atoms mostly perpendicular to c, with 37% of its kinetic energy on Cu, 35% on O and 28% on Ca.", "A separate calculation of its harmonic spectrum, by frozen waves, found no imaginary mode at its own wavevectors.", "The remaining notes are on the crystal's structure and ground state.", "Learned potentials relaxed some other structures of this formula and put them higher, and DFT didn't calculate them, so one may still be lower."]}, "run_times": {"this_property": ["Drawing of randomly displaced supercells: 2 s on 4 vCPUs (Intel Xeon).", "r²SCAN single point, 94 runs: from 9 s (70 atoms, 2×2×2 k-mesh) to 25 s (70 atoms, 12 k-points) on 16 vCPUs, summing to 25 min.", "r²SCAN single point, 10 runs (42 atoms, 12 k-points): 25 to 79 s each on 4 vCPUs, summing to 10 min.", "r²SCAN DFPT permittivity and Born charges with their ground state (14 atoms, 144 k-points, further k-points of its own for the field's response): 11 s on 16 vCPUs (AMD EPYC).", "phono3py and FourPhonon, phonon Boltzmann transport with three-phonon scattering and randomly sampled four-phonon processes, after a fit of force constants to given forces (14 atoms, 490 three-phonon q-points): 4.7 min on 16 vCPUs (AMD EPYC).", "Together these used 8.7 vCPU-hours."]}}